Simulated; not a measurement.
{"formula": "Sr2MgSi2O7", "space_group": "P-42_1m", "property": "relaxed structure and ground state", "method": {"name": "r²SCAN+rVV10", "program": "dft", "in_general": "The crystal is relaxed with density functional theory in a plane-wave PAW code, using r²SCAN+rVV10, with spin. That is r²SCAN, a meta-GGA functional, with the nonlocal rVV10 term for dispersion forces. DFT starts from a learned potential's guess (PET-MAD or PET-OMat) where that lies near the starting structure, and from the starting structure too where the guess goes far. A few collinear magnetic orders are tried wherever a moment survives, and the relaxation keeps the starting symmetry unless such an order lowers it. All this is at 0 K, for perfectly ordered crystals, without zero-point energy, spin–orbit coupling or a Hubbard U."}, "values": {"volume_Å3_per_atom": 13.67, "density_g_per_cm3": 3.72, "formation_energy_eV_per_atom": -3.291, "cohesive_energy_eV_per_atom": 6.23, "band_gap_eV": 5.21, "least_direct_gap_eV": 5.5, "magnetic_order": "none"}, "structure": {"cell": {"a": 7.988, "c": 5.14}, "sites": [["Sr", "4e", 0.165, 0.665, 0.4922], ["Mg", "2a", 0, 0, 0], ["Si", "4e", 0.3609, 0.8609, 0.0562], ["O", "2c", 0, 0.5, 0.8369], ["O", "4e", 0.3599, 0.8599, 0.7442], ["O", "8f", 0.0792, 0.1894, 0.8005]], "relaxed_in": "r²SCAN+rVV10", "starting_structure": "a measured one from the Crystallography Open Database", "before_relaxation": {"space_group": "P-42_1m", "cell": {"a": 8.011, "c": 5.164}, "sites": [["Sr", "4e", 0.1659, 0.6659, 0.4926], ["Mg", "2a", 0, 0, 0], ["Si", "4e", 0.3647, 0.8647, 0.0542], ["O", "2c", 0, 0.5, 0.842], ["O", "4e", 0.3616, 0.8616, 0.7494], ["O", "8f", 0.0788, 0.1947, 0.8111]]}}, "measured": ["Measured at 293 K: a = 8.011 Å and c = 5.164 Å (Endo et al., Inorganic Chemistry, 2010; COD 4317123). The relaxed volume is 1.0% smaller. In the measured cell, the relaxed fractional coordinates put every atom within 0.07 Å of its measured place."], "notes_on_the_results": {"notes": ["Relaxed Sr₂MgSi₂O₇: space group P-42_1m, 24 atoms in the primitive cell, 13.67 Å³ per atom, 3.72 g/cm³", "Neighbours: Sr has 8 O at 2.54 to 2.77 Å. Mg has 4 O at 1.93 Å [MgO₄ tetrahedron, angles 106 to 116°]. Si has 4 O (1 at 1.60, 2 at 1.63 and 1 at 1.66 Å) [SiO₄ tetrahedron, angles 103 to 117°]. O1 has 2 Si at 1.66 Å (141° apart) and 2 Sr at 2.57 Å. O2 has 1 Si at 1.60 Å and 3 Sr (1 at 2.55 and 2 at 2.73 Å). O3 has 1 Si at 1.63 Å, 1 Mg at 1.93 Å and 2 Sr at 2.54 and 2.77 Å. The shortest Mg–Si distance is 3.10 Å, Si–Si 3.14 Å, Sr–Si 3.15 Å, Sr–Sr 3.73 Å and Sr–Mg 3.91 Å.", "Formation energy: −3.291 eV per atom, from fcc Sr (space group Fm-3m, ferromagnetic in r²SCAN+rVV10, unlike the real metal; the moments lower it by about 8 meV per atom), hcp Mg (space group P6_3/mmc), Si (space group Fd-3m) and O₂ molecules.", "Magnetism: no moments survive from a start with parallel spins.", "Band gap (r²SCAN+rVV10): 5.21 eV, indirect, from Z to Γ. The least direct gap is 5.50 eV, at Γ."]}, "run_times": {"this_calculation": ["r²SCAN+rVV10 single point (24 atoms, 24 k-points, spin-polarised): 36 s on 4 vCPUs (Intel Xeon).", "r²SCAN+rVV10 single point (24 atoms, 128 k-points): 9 s on 16 vCPUs (AMD EPYC).", "r²SCAN+rVV10 relaxation (24 atoms, 24 k-points, 6 steps): 14 s on 16 vCPUs (AMD EPYC).", "r²SCAN+rVV10 single point with band energies (24 atoms, 24 k-points, bands at 38 k-points): 19 s on 16 vCPUs (AMD EPYC).", "r²SCAN+rVV10 single point with band energies (24 atoms, 24 k-points, bands at 13 k-points): 12 s on 4 vCPUs (AMD EPYC).", "Together these used 14 vCPU-minutes."]}}